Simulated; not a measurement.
{"formula": "YMnAlO5", "space_group": "Pbam", "property": "electric field gradients and quadrupole couplings", "method": {"name": "r²SCAN+U (U = 1.7 eV on Mn)", "program": "dft", "known_error": "In our tests on 74 crystals, none a known magnet or with a U, 83 quadrupole couplings lay typically 10% from the measured ones, but small ones can be far off, and in four salts with nearly degenerate d orbitals Fe's Mössbauer splittings were mostly 1.6 to 3 times too large."}, "notes": ["The gradients are for atoms at rest. Vzz is the tensor's principal value of largest size. A coupling is the size of eQVzz/h, for the isotope's tabulated quadrupole moment Q (Stone, IAEA, INDC(NDS)-0833, 2021). A site's number counts its element's sites in the structure's order.", "The gradients are those of the magnetic state, whose order, uneven filling of the orbitals or slight distortion can give a site a gradient or an asymmetry that the structure's symmetry forbids. Where it makes a site's atoms differ, the largest is given. An NQR line leaves out the hyperfine field of that order, which would split it.", "The remaining notes are on the crystal's structure and ground state.", "In our tests on oxides, the gap in r²SCAN with a U missed measured ones by 0.5 eV on average, and was about as often too wide as too narrow.", "r²SCAN+U can choose the wrong magnetic order, or give one to a crystal that really has none."], "caution": "Some of these results are doubtful; see the notes after them.", "values": {"sites": {"Y": {"Vzz_1e21_V_per_m2": 4.27, "asymmetry": 0.88}, "Mn": {"Vzz_1e21_V_per_m2": -2.05, "asymmetry": 0.27, "isotope": "55Mn", "quadrupole_coupling_size_MHz": 16.3, "highest_NQR_line_MHz": 4.83}, "Al": {"Vzz_1e21_V_per_m2": 2.15, "asymmetry": 0.01, "Vzz_axis": "towards a neighbouring O", "isotope": "27Al", "quadrupole_coupling_size_MHz": 7.62, "highest_NQR_line_MHz": 2.29}, "O1": {"Vzz_1e21_V_per_m2": -1.39, "asymmetry": 0.12, "isotope": "17O", "quadrupole_coupling_size_MHz": 0.86, "highest_NQR_line_MHz": 0.257}, "O2": {"Vzz_1e21_V_per_m2": -5.76, "asymmetry": 0.61, "isotope": "17O", "quadrupole_coupling_size_MHz": 3.57, "highest_NQR_line_MHz": 1.01}, "O3": {"Vzz_1e21_V_per_m2": -9.33, "asymmetry": 0.0, "isotope": "17O", "quadrupole_coupling_size_MHz": 5.77, "highest_NQR_line_MHz": 1.73}, "O4": {"Vzz_1e21_V_per_m2": 6.05, "asymmetry": 0.25, "isotope": "17O", "quadrupole_coupling_size_MHz": 3.74, "highest_NQR_line_MHz": 1.11}}}, "structure": {"cell": {"a": 7.208, "b": 8.365, "c": 5.587}, "sites": [["Y", "4g", 0.1339, 0.331, 0], ["Mn", "4e", 0, 0, 0.2551], ["Al", "4h", 0.1067, 0.6419, 0.5], ["O", "4f", 0, 0.5, 0.2797], ["O", "4g", 0.1614, 0.0557, 0], ["O", "4h", 0.1587, 0.0704, 0.5], ["O", "8i", 0.1041, 0.791, 0.2521]], "relaxed_in": "r²SCAN+U (U = 1.7 eV on Mn)", "starting_structure": "a guess, made by putting other elements into another crystal's structure, and relaxing or resizing it with learned potentials"}, "ground_state": {"method": "r²SCAN+U", "program": "dft", "energy_above_hull_meV_per_atom": 0, "magnetic_order": "antiferromagnetic"}, "notes_on_the_results": {"notes": ["Among the atoms of Al, Vzz lies along 2 different directions.", "By Löwdin's projections, Al's p orbital along the axis of Vzz holds 0.39 electrons, and the two across it 0.44 each on average. These counts move charge from anions to cations, so they compare only between sites with like neighbours, and to about 0.03 electron. In our tests an imbalance of under 0.2 electron followed the gradient poorly.", "Where the asymmetry is near 1, Vzz's sign and axis say little."]}, "run_times": {"this_property": ["r²SCAN+U single point with electric field gradients (64 atoms, 64 k-points, spin-polarised): 2.6 min on 16 vCPUs (AMD EPYC).", "r²SCAN+U single point (64 atoms, 64 k-points, spin-polarised): 3.3 min on 16 vCPUs (AMD EPYC).", "Together these used 94 vCPU-minutes."]}}